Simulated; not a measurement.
{"formula": "LaAu2Ge2", "space_group": "I4/mmm", "property": "sound speeds, the Debye temperature, and rough estimates of the thermal conductivity", "method": {"name": "Christoffel's equation for sound, starting from the crystal as relaxed in LDA", "program": "dft", "run_in": "LDA", "by_quantity": ["Debye temperature, longitudinal speed of sound, transverse speed of sound: LDA, from the elastic constants"], "in_general": "The elastic constants, from strained cells in the ground state's own method, give the speeds and the Debye temperature. Cahill's model gives the conductivity of a glass, and Slack's formula a rough one for the crystal, with no scattering calculated and the anharmonicity guessed from Poisson's ratio. In our test on 51 measured crystals, with r²SCAN's elastic constants, Slack's was typically off by a factor of 2.6, either way. The ground state's own program gives the stresses. Our own scripts fit the elastic constants to them, and apply the published formulas."}, "caution": "Some of these results are doubtful; see the notes after them.", "values": {"longitudinal_sound_speed_of_a_polycrystal_in_km/s": 3.84, "shear_sound_speed_of_a_polycrystal_in_km/s": 1.9, "Debye_mean_of_the_sound_speeds_in_km/s": 2.12, "highest_sound_speed_in_any_direction_in_km/s": 4.04, "lowest_sound_speed_in_any_direction_in_km/s": 1.55, "acoustic_impedance_of_a_polycrystal_in_MRayl": 43.4, "Debye_temperature_from_the_elastic_constants_in_K": 233, "least_lattice_thermal_conductivity_at_300_K_by_Cahill's_model_in_W/(m_K)": 0.55, "lattice_thermal_conductivity_at_300_K_by_Slack's_formula_in_W/(m_K)": null}, "structure": {"cell": {"a": 4.388, "c": 10.328}, "sites": [["La", "2a", 0, 0, 0], ["Au", "4d", 0, 0.5, 0.25], ["Ge", "4e", 0, 0, 0.3821]], "relaxed_in": "LDA", "starting_structure": "a calculated one from the Alexandria database"}, "notes_on_the_results": {"notes": ["Sound, from the elastic constants by the DFT code's LDA: in a polycrystal 3.84 km/s lengthwise and 1.90 in shear, from a bulk modulus of 112 GPa, a shear modulus of 41.0 GPa and a density of 11.33 g/cm³. Its acoustic impedance is 43.4 MRayl.", "The three waves' speeds in km/s are 3.88, 2.12 and 1.55 along a; 3.87, 2.12 and 2.12 along c. Over all directions they range from 1.55 to 4.04.", "Debye temperature: 233 K, from a mean speed of 2.12 km/s, which is over the single crystal's directions and weights the slowest waves most.", "Cahill's model gives 0.55 W/(m K) at 300 K for the conductivity that its lattice would have as a glass, which is roughly the least that it could have.", "In LDA it is a metal, whose electrons carry and scatter heat, so Slack's estimate is left out.", "A strain moves atoms by up to 0.08 Å, so a constant may depend on the strain's size."]}, "run_times": {"this_calculation": ["LDA relaxation in a fixed cell for the elastic constants, 5 runs (5 atoms, 16×16×16 k-mesh): from 11 s (3 steps) to 7.4 min (8 steps) on 16 vCPUs, summing to 11 min.", "LDA single point for the elastic constants (5 atoms, 16×16×16 k-mesh): 12 s on 4 vCPUs (AMD EPYC).", "Together these used 3.0 vCPU-hours."]}}